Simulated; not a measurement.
{"formula": "Sb2TeSe2", "space_group": "R3m", "property": "quasiparticle band gap", "method": {"name": "G₀W₀ from r²SCAN, without phonons or spin–orbit coupling, but for the values that name the coupling", "program": "dft", "known_error": "In our tests on 16 semiconductors with heavy atoms, none an oxide, G₀W₀ from r²SCAN missed the measured band gap by 0.2 eV on average without spin–orbit coupling, and by 0.13 with it."}, "notes": ["For the gap with spin–orbit coupling, each band edge is moved as the coupling moves it in r²SCAN.", "The DFT code gives the quasiparticle levels, and our own scripts extrapolate them in plane waves and k-points and interpolate them onto a denser mesh of k-points.", "Coordinates of k are in the reciprocal axes of the conventional cell.", "The remaining notes are on the crystal's structure and ground state.", "The ground state's two gaps alone don't show whether spin–orbit coupling has inverted the bands."], "caution": "The crystal's structure or ground state is in some doubt; see the notes after the results.", "structure": {"cell": {"a": 4.116, "c": 29.681}, "sites": [["Sb", "3a", 0, 0, 0], ["Sb", "3a", 0, 0, 0.2097], ["Te", "3a", 0, 0, 0.3928], ["Se", "3a", 0, 0, 0.6041], ["Se", "3a", 0, 0, 0.8258]], "relaxed_in": "r²SCAN+rVV10", "starting_structure": "a calculated one from the Materials Project"}, "values": {"band_gap_eV": 0.61, "gap_type": "direct", "valence_top_at": "Γ", "conduction_bottom_at": "Γ", "least_direct_gap_eV": 0.61, "numerical_error_eV": 0.06, "quasiparticle_weight_at_valence_top": 0.76, "quasiparticle_weight_at_conduction_bottom": 0.77, "gap_between_the_same_states_in_r²SCAN_eV": 0.56, "gap_between_the_same_states_with_bare_exchange_eV": 2.9, "band_gap_with_spin_orbit_eV": 0.28, "valence_top_with_spin_orbit_at": "near k = (0.02, 0.02, 0)", "conduction_bottom_with_spin_orbit_at": "near k = (0.02, 0.02, 0)", "least_direct_gap_with_spin_orbit_eV": 0.28}, "ground_state": {"method": "r²SCAN+rVV10", "program": "dft", "energy_above_hull_meV_per_atom": 9, "band_gap_eV": 0.55, "band_gap_with_spin_orbit_eV": 0.22, "magnetic_order": "none"}, "notes_on_the_results": {"notes": ["G₀W₀ starts from r²SCAN without rVV10, whose gap on this structure is 0.55 eV.", "On 100 k-points, with the screening and the empty bands cut off at 100 eV, G₀W₀'s gap is an unconverged 0.62 eV. Extrapolating the mesh, from 50 and 100 points, changes that by −0.04 eV. Extrapolating the basis, by runs with harder PAW files and cutoffs of up to 260 eV on a coarser mesh, and by a remainder that is fitted to higher cutoffs in small cells, changes it by +0.04 eV. The numerical error is about ±0.06 eV, mostly from the basis.", "With the coupling, r²SCAN's least direct gap is 0.22 eV. Its bands are taken not to be inverted, since the states on the gap's two sides don't exchange their weights on the elements.", "The remaining notes are on the crystal's structure and ground state.", "Learned potentials relaxed some other structures of this formula and put them higher, and DFT didn't calculate them, so one may still be lower."]}, "run_times": {"this_property": ["G₀W₀@r²SCAN quasiparticle energies with their ground state, 5 runs (5 atoms): from 19 s (4 k-points, 369 bands, 100 eV screening cutoff) to 7.3 min (50 k-points, 369 bands, 100 eV screening cutoff) on 4 vCPUs (Intel Xeon), summing to 15 min.", "G₀W₀@r²SCAN quasiparticle energies with their ground state (5 atoms, 100 k-points, 369 bands, 100 eV screening cutoff): 6.1 min on 16 vCPUs (Intel Xeon).", "r²SCAN+rVV10 single point with band energies, 2 runs (5 atoms, 200 k-points): 23 s (bands at 16 k-points) and 32 s (bands at 4 k-points) on 4 vCPUs (Intel Xeon).", "r²SCAN single point, 2 runs (5 atoms): 4 s (100 k-points) and 9 s (338 k-points) on 4 vCPUs (AMD EPYC).", "r²SCAN single point with band energies, 5 runs (5 atoms): from 10 s (200 k-points, bands at 10 k-points) to 19 s (200 k-points, bands at 104 k-points) on 4 vCPUs, summing to 78 s.", "r²SCAN+SOC single point with band energies (5 atoms, 121 k-points, with a search for the band edges): 46 s on 16 vCPUs (AMD EPYC).", "r²SCAN+SOC single point with band energies (5 atoms, 121 k-points, bands at 8 k-points): 76 s on 4 vCPUs (Intel Xeon).", "Together these used 3.1 vCPU-hours."]}}